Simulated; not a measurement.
{"formula": "Na3Mn2Se4", "space_group": "C2/c", "property": "relaxed structure and formation energy", "method": {"name": "r²SCAN+rVV10", "program": "dft"}, "notes": ["A learned potential took the relaxation's first steps, and DFT finished it. No distortion of lower symmetry was looked for, except any that an order of spins or orbitals brings, so the crystal may be unstable against one.", "The hull is built from a list of measured and predicted phases of these elements, in the same method. Most of those were relaxed by a learned potential and then loosely by DFT, which in a few left the potential's cell as it was.", "In our tests the cohesive energies of 22 transition metals missed by 0.4 eV per atom on average, and a compound carries its elements' errors in proportion.", "A label such as Na1 counts that element's sites, in the structure's order.", "The formation energy is relative to bcc Na, antiferromagnetic δ-Mn (lower in r²SCAN+rVV10 than its usual form) and trigonal Se.", "Our list of phases has no other structure of this formula, so none was compared.", "Its gap is called direct or indirect in the zone of the magnetic cell, which is twice as large as the crystal's primitive cell and folds its bands.", "Without a U, the gap in r²SCAN+rVV10 of a compound with moments on an open d shell can be several times too narrow.", "r²SCAN+rVV10 can choose the wrong magnetic order, or give one to a crystal that really has none."], "structure": {"cell": {"a": 13.105, "b": 10.182, "c": 6.345, "beta": 92.75}, "sites": [["Na", "4e", 0, 0.104, 0.25], ["Na", "8f", 0.1171, 0.3714, 0.975], ["Mn", "8f", 0.206, 0.1284, 0.5815], ["Se", "8f", 0.1121, 0.332, 0.486], ["Se", "8f", 0.155, 0.0874, 0.9405]], "relaxed_in": "r²SCAN+rVV10", "before_relaxation": {"source": "a calculated one from the Alexandria database", "space_group": "C2/c", "cell": {"a": 13.07, "b": 10.281, "c": 6.728, "beta": 92.13}, "sites": [["Na", "4e", 0, 0.1067, 0.25], ["Na", "8f", 0.1196, 0.3704, 0.9598], ["Mn", "8f", 0.2047, 0.1239, 0.5921], ["Se", "8f", 0.1137, 0.3292, 0.4877], ["Se", "8f", 0.1542, 0.0853, 0.935]]}}, "values": {"formation_energy_eV_per_atom": -1.079, "energy_above_hull_meV_per_atom": 20, "cohesive_energy_eV_per_atom": 3.43, "band_gap_eV": 0.37, "gap_is_direct": false, "least_direct_gap_eV": 0.42, "density_g_per_cm3": 3.89, "volume_Å3_per_atom": 23.49, "magnetic_order": "antiferromagnetic", "kind_of_order_is_decided_in_this_method": true, "net_moment_μB_per_formula_unit": 0.0, "dimensions_of_bonding": 3, "is_polar": false, "nearest_neighbours_Å": {"Mn–Se": 2.44, "Na–Se": 2.9}, "neighbours": {"Na1": "6 Se (2 at 2.90, 2 at 3.02 and 2 at 3.09 Å) [NaSe₆ octahedron, angles 76 to 100°]", "Na2": "6 Se at 2.94 to 3.27 Å [NaSe₆ octahedron, uneven bonds, angles 78 to 100°]", "Mn": "4 Se at 2.44 to 2.48 Å and 1 Mn at 2.94 Å [MnSe₄ tetrahedron, angles 96 to 123°]", "Se1": "2 Mn at 2.47 and 2.48 Å (73° apart) and 5 Na at 3.02 to 3.27 Å", "Se2": "2 Mn at 2.44 and 2.45 Å (114° apart) and 4 Na at 2.90 to 3.04 Å"}, "shortest_distances_of_other_pairs_Å": {"Na–Mn": 3.35, "Na–Na": 3.61}, "lowest_mixture_of_other_formulas": [{"formula": "Na2MnSe2", "space_group": "Ibam", "share_of_atoms": 0.556, "formation_energy_eV_per_atom": -1.172, "structure_is_by_analogy": true}, {"formula": "NaMnSe2", "space_group": "R-3m", "share_of_atoms": 0.444, "formation_energy_eV_per_atom": -1.008, "structure_is_by_analogy": true}], "energy_above_that_mixture_meV_per_atom": 20}, "notes_on_the_results": {"notes": ["Through its 6 Se, Na1 shares faces with 2 Na, edges with 2 Na and 4 Mn, and corners with 10 Na (Na–Se–Na 123 to 143°) and 4 Mn. Through its 6 Se, Na2 shares a face with 1 Na, edges with 6 Na and 3 Mn, and corners with 7 Na (Na–Se–Na 123 to 165°) and 6 Mn. Through its 4 Se, Mn shares edges with 5 Na and 1 Mn, and corners with 8 Na and 2 Mn (Mn–Se–Mn 114°).", "The relaxed crystal is itself among the listed phases, one from Alexandria.", "In its magnetic order, a distortion shifts atoms by up to 0.02 Å, which is averaged out in the structure that is given. Before that averaging, half of Mn has 4 Se at 2.41 to 2.49 Å and half has 4 Se (1 at 2.46 and 3 at 2.47 Å)."], "on_the_method": {"known_error": "On compounds with a large volume per atom in our tests, it missed measured formation enthalpies by 0.06 eV per atom and volumes by 1.7% on average. Its competing phases and elements may have used any of our builds. Put on one zero, their energies agreed within 0.13 meV per atom in nine of ten, but about one magnetic run in fifty ended in another state."}}, "run_times": {"relaxation_and_ground_state": ["The learned potential PET-OMat, first guess at the structure, which DFT may not use (18 atoms): 11 s on 4 vCPUs (AMD EPYC).", "r²SCAN+rVV10 single point, 19 runs (spin-polarised): from 8 s (18 atoms, 24 k-points) to 2.0 min (36 atoms, 108 k-points) on 16 vCPUs, summing to 12 min.", "r²SCAN+rVV10 relaxation, 3 runs (spin-polarised): from 51 s (36 atoms, 30 k-points, 6 steps) to 1.8 min (18 atoms, 90 k-points, 6 steps) on 16 vCPUs, summing to 3.6 min.", "r²SCAN+rVV10 single point with band energies, 2 runs (36 atoms, 108 k-points, spin-polarised): 4.0 min (bands at 79 k-points) and 4.3 min (bands at 68 k-points) on 16 vCPUs (Intel Xeon).", "Together these used 6.5 vCPU-hours."]}}